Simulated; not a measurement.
{"formula": "FrBrF4", "space_group": "Immm", "property": "band gap", "method": {"name": "HSE06, without phonons or spin–orbit coupling, but for the values that name the coupling", "program": "dft"}, "notes": ["The change that spin–orbit coupling makes to the gap is from HSE06 made self-consistent with it.", "Coordinates of k are in the reciprocal axes of the conventional cell.", "The remaining notes are on the crystal's structure and ground state.", "Nearly all the compounds of Fr from which the hull is built are copies of like elements' compounds, so a missing competing phase is likelier than usual."], "structure": {"cell": {"a": 5.644, "b": 7.032, "c": 12.489}, "sites": [["Fr", "4i", 0, 0, 0.2171], ["Br", "2b", 0, 0.5, 0.5], ["Br", "2d", 0.5, 0, 0.5], ["F", "4g", 0, 0.2288, 0], ["F", "4j", 0.5, 0, 0.3459], ["F", "8l", 0, 0.3108, 0.3898]], "relaxed_in": "r²SCAN", "starting_structure": "a guess, made by putting other elements into another crystal's structure, with its cell estimated from like compounds, by learned potentials and a fit to DFT's volumes"}, "values": {"band_gap_eV": 5.15, "gap_type": "direct", "valence_top_at": "zone-boundary point k = (0, 0, 1)", "conduction_bottom_at": "zone-boundary point k = (0, 0, 1)", "least_direct_gap_eV": 5.15, "band_gap_with_spin_orbit_eV": 5.11, "least_direct_gap_with_spin_orbit_eV": 5.11}, "ground_state": {"method": "r²SCAN", "program": "dft", "energy_above_hull_meV_per_atom": 0, "band_gap_eV": 3.85, "band_gap_with_spin_orbit_eV": 3.82, "magnetic_order": "none"}, "notes_on_the_results": {"on_the_method": {"known_error": "In our tests on ten ionic halides to which it gave 4 to 6 eV, HSE06 was 1.1 to 2.6 eV narrower than the measured band gap."}}, "run_times": {"this_property": ["HSE06 single point with band energies (12 atoms, 32 k-points, bands at 3 k-points): 10 s on 16 vCPUs (Intel Xeon).", "HSE06 single point (12 atoms, 16 k-points): 9 s on 16 vCPUs (Intel Xeon).", "HSE06+SOC single point (12 atoms, 16 k-points): 52 s on 32 vCPUs (AMD EPYC).", "Together these used 33 vCPU-minutes."]}}